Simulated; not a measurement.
{"material": "BaZrO₃/PbHfO₃ on PbHfO₃(001)", "family": "junctions of perovskite oxides", "design": {"substrate": "PbHfO3", "face": "001", "first": "BaZrO3", "second": "PbHfO3"}, "junction": "BaZrO₃/PbHfO₃ on PbHfO₃(001)", "structure": "perovskite", "substrate": "PbHfO₃", "face": "(001)", "method": {"program": "dft", "version": "0.2.0 for most permittivities and relaxations of superlattices", "settings": "PAW at 520 eV. Each layer is relaxed in r²SCAN as a strained bulk crystal. Its band edges are those of a dielectric-dependent hybrid, which is PBE0 with its share of exact exchange set once to the inverse of the layer's electronic permittivity in r²SCAN. r²SCAN adds the shifts from a finer k-mesh and from spin–orbit coupling. The potentials at the atoms of an r²SCAN superlattice line up the two layers, whose middles are held while the interfaces relax, and the barriers are the mean of its two interfaces'."}, "check_against_measurements": {"summary": "The barrier for holes was compared with five measured junctions (Schafranek et al., 2011; Treske et al., 2015; Baniecki et al., 2017; Kim et al., 2019; Hoffmann et al., 2026), which are too few for a verdict. Two of the five are photoemission values that their authors think 0.3 and 0.4 eV too small, and two more junctions were left out since laboratories disagree. Its mean error was 0.58 eV in a value, more than the measured values' mean size of 0.34 eV, and 0.43 eV in a change between two junctions, which beats predicting no change (0.73 eV) only through one of the five. Two barriers calculated as 1.1 eV were measured as 0.16 and 0.30 eV, and one calculated as −0.54 eV as 0.15 eV. HSE06, which hadn't been chosen beforehand, did better on the same five, with 0.37 eV in a value and 0.16 eV in a change. The barrier for electrons did worse than predicting no change, with a mean error of 1.2 eV on six junctions, whose values were derived from valence offsets and gaps, or from tunnelling fits that their authors call underestimates (Kim et al., 2017 and 2019; Cho et al., 2021). Alloys and the gaps are unchecked.", "properties": {"barrier for holes": {"bar": "missed, with too few cases, an error in a change of 0.43 eV, against a bar of 0.35 and 0.73 for predicting no change, and an error in a value of 0.58 eV, against a bar of 0.17", "least_change_taken_as_resolved": "0.75 eV"}}, "failed": {"barrier for electrons": "an error in a change of 0.83 eV, against a bar of 0.13 and 0.27 for predicting no change"}}, "warnings": "An alloy is one small ordered cell, the interfaces are undoped, and the atoms don't vibrate. Whether a layer could be grown, or would relax its strain, separate or take another structure, is untested. Each bulk layer keeps a centre of inversion, so a ferroelectric is calculated unpolarised. The superlattice's free planes can polarise. In five junctions with a titanate, barring their moves in the plane changed the r²SCAN line-up by up to 0.05 eV. Relaxed in the DFT code's r²SCAN, eleven alloys' lattice constants lay from 0.1% below to 0.8% above the interpolated ones, so an alloy's strains can be out by that much. Two B cations in equal amounts are in rock-salt order, whose gap may be far from a random alloy's. The layers share an AO plane at one interface and a BO₂ plane at the other, and the barriers are the mean of the two. Those planes leave no charge even where the cations' valences differ, so any electron gas is left out.", "definitions": "The barrier for electrons is the second layer's conduction edge less the first's, and that for holes is the first's valence edge less the second's. Of the four methods, the last is the result, and the only one that the check against measurements speaks of. The substrate only sets the lattice in the plane. Strain is positive under tension, against a lattice that in an alloy is interpolated linearly between calculated ones.", "barriers_from_the_first_layer_into_the_second_eV": {"r²SCAN": {"electrons": -0.146, "holes": -0.561}, "HSE06": {"electrons": -0.255, "holes": -0.859}, "dielectric-dependent hybrid": {"electrons": -0.391, "holes": -1.073}, "that hybrid with spin–orbit coupling": {"electrons": -0.734, "holes": -1.063}}, "calculated_alignment": "straddling (type I)", "layers": [{"material": "BaZrO₃", "is_an_ordered_model_of_an_alloy": false, "strains_along_the_cell_vectors_in_the_plane_percent": [-2.24, -2.24], "principal_strains_in_the_plane_percent": [-2.24, -2.24], "strain_along_the_growth_percent": 1.49, "mean_bonds_A": {"Zr–O": 2.092}, "mean_B_O_B_angles_degrees": {"in the plane": 166.2, "across the plane": 179.8}, "electronic_permittivity_r2scan": 4.5, "share_of_exact_exchange": 0.222, "orbitals_of_the_edges_r2scan": {"valence": {"O 2p": 0.987, "Ba 5p": 0.005}, "conduction": {"O 2p": 0.011, "Zr 4d": 0.989}}, "gap_eV": {"r²SCAN": 3.831, "HSE06": 4.81, "dielectric-dependent hybrid": 5.307, "that hybrid with spin–orbit coupling": 5.282}, "structure_before_relaxing_A": {"symbols": ["O", "O", "O", "O", "O", "O", "O", "O", "O", "O", "O", "O", "Zr", "Zr", "Zr", "Zr", "Ba", "Ba", "Ba", "Ba"], "cell": [[5.814, 0.0, 0.0], [0.0, 5.814, 0.0], [0.0, 0.0, 8.524909]], "positions": [[1.30815, 1.59885, -0.213131], [4.21515, 1.30815, 0.213131], [1.59885, 4.50585, -0.213131], [4.50585, 4.21515, 0.213131], [0.290689, 0.0, 2.131227], [2.616311, 2.907, 2.131227], [1.59885, 1.30815, 4.475585], [4.50585, 1.59885, 4.049323], [1.30815, 4.21515, 4.475585], [4.21515, 4.50585, 4.049323], [-0.290689, 0.0, 6.393682], [3.197689, 2.907, 6.393682], [0.0, 0.0, 0.0], [2.907, 2.907, 0.0], [0.0, 0.0, 4.262454], [2.907, 2.907, 4.262454], [2.907, 0.0, 2.131227], [0.0, 2.907, 2.131227], [2.907, 0.0, 6.393682], [0.0, 2.907, 6.393682]]}, "structure_after_relaxing_A": {"symbols": ["O", "O", "O", "O", "O", "O", "O", "O", "O", "O", "O", "O", "Zr", "Zr", "Zr", "Zr", "Ba", "Ba", "Ba", "Ba"], "cell": [[5.814, 0.0, 0.0], [0.0, 5.814, 0.0], [0.0, -0.000731, 8.535397]], "positions": [[1.278008, 1.628263, 8.533033], [4.185008, 1.278006, 0.002364], [1.628992, 4.535263, 8.533033], [4.535992, 4.185006, 0.002364], [0.003166, -0.000183, 2.133849], [2.903834, 2.906817, 2.133849], [1.628992, 1.27764, 4.270062], [4.535992, 1.628628, 4.265334], [1.278008, 4.18464, 4.270062], [4.185008, 4.535628, 4.265334], [5.810834, -0.000549, 6.401547], [2.910166, 2.906451, 6.401547], [0.0, -0.0, 0.0], [2.907, 2.907, 0.0], [0.0, -0.000366, 4.267698], [2.907, 2.906634, 4.267698], [2.907005, -0.000183, 2.133849], [-5e-06, 2.906817, 2.133849], [2.906995, -0.000549, 6.401547], [5e-06, 2.906451, 6.401547]]}}, {"material": "PbHfO₃", "is_an_ordered_model_of_an_alloy": false, "strains_along_the_cell_vectors_in_the_plane_percent": [0.0, 0.0], "principal_strains_in_the_plane_percent": [0.0, 0.0], "strain_along_the_growth_percent": -0.1, "mean_bonds_A": {"Hf–O": 2.089}, "mean_B_O_B_angles_degrees": {"in the plane": 159.4, "across the plane": 159.1}, "electronic_permittivity_r2scan": 5.77, "share_of_exact_exchange": 0.173, "orbitals_of_the_edges_r2scan": {"valence": {"O 2p": 0.765, "Pb 6s": 0.226}, "conduction": {"O 2s": 0.151, "O 2p": 0.065, "Hf 5s": 0.009, "Hf 6s": 0.007, "Hf 5d": 0.074, "Pb 6p": 0.692}}, "gap_eV": {"r²SCAN": 3.124, "HSE06": 3.696, "dielectric-dependent hybrid": 3.843, "that hybrid with spin–orbit coupling": 3.484}, "structure_before_relaxing_A": {"symbols": ["O", "O", "O", "O", "O", "O", "O", "O", "O", "O", "O", "O", "Hf", "Hf", "Hf", "Hf", "Pb", "Pb", "Pb", "Pb"], "cell": [[5.814, 0.0, 0.0], [0.0, 5.814, 0.0], [0.0, 0.0, 8.222]], "positions": [[1.30815, 1.59885, -0.205556], [4.21515, 1.30815, 0.205556], [1.59885, 4.50585, -0.205556], [4.50585, 4.21515, 0.205556], [0.290692, 0.0, 2.0555], [2.616308, 2.907, 2.0555], [1.30815, 1.59885, 4.316556], [4.21515, 1.30815, 3.905444], [1.59885, 4.50585, 4.316556], [4.50585, 4.21515, 3.905444], [-0.290692, 0.0, 6.1665], [3.197692, 2.907, 6.1665], [0.0, 0.0, 0.0], [2.907, 2.907, 0.0], [0.0, 0.0, 4.111], [2.907, 2.907, 4.111], [2.907, 0.0, 2.0555], [0.0, 2.907, 2.0555], [2.907, 0.0, 6.1665], [0.0, 2.907, 6.1665]]}, "structure_after_relaxing_A": {"symbols": ["O", "O", "O", "O", "O", "O", "O", "O", "O", "O", "O", "O", "Hf", "Hf", "Hf", "Hf", "Pb", "Pb", "Pb", "Pb"], "cell": [[5.814, 0.0, 0.0], [0.0, 5.814, 0.0], [0.0, 0.0, 8.213996]], "positions": [[1.283316, 1.622323, 7.927614], [4.190316, 1.284677, 0.286381], [1.623684, 4.529323, 7.927614], [4.530684, 4.191677, 0.286381], [0.377226, 0.03562, 2.053499], [2.529774, 2.94262, 2.053499], [1.283316, 1.622323, 4.393379], [4.190316, 1.284677, 3.820616], [1.623684, 4.529323, 4.393379], [4.530684, 4.191677, 3.820616], [5.436774, -0.03562, 6.160497], [3.284226, 2.87138, 6.160497], [0.0, -0.0, 0.0], [2.907, 2.907, 0.0], [0.0, -0.0, 4.106998], [2.907, 2.907, 4.106998], [2.946276, -0.061024, 2.053499], [-0.039276, 2.845976, 2.053499], [2.867724, 0.061024, 6.160497], [0.039276, 2.968024, 6.160497]]}}], "superlattice": {"thicknesses_A": {"BaZrO₃": 23.5, "PbHfO₃": 26.7}, "atoms_held": [1, 3, 6, 8, 11, 14, 17, 20, 23, 26, 29, 31, 34, 36, 39, 42, 45, 48, 51, 53, 56, 59, 63, 66, 70, 73, 76, 79, 82, 85, 89, 92, 95, 98, 102, 105, 108, 111, 115, 118], "structure_before_relaxing_A": {"symbols": ["O", "O", "O", "O", "O", "O", "O", "O", "O", "O", "O", "O", "O", "O", "O", "O", "O", "O", "O", "O", "O", "O", "O", "O", "O", "O", "O", "O", "O", "O", "O", "O", "O", "Zr", "Zr", "Zr", "Zr", "Zr", "Zr", "Zr", "Zr", "Zr", "Zr", "Zr", "Ba", "Ba", "Ba", "Ba", "Ba", "Ba", "Ba", "Ba", "Ba", "Ba", "Ba", "O", "O", "O", "O", "O", "O", "O", "O", "O", "O", "O", "O", "O", "O", "O", "O", "O", "O", "O", "O", "O", "O", "O", "O", "O", "O", "O", "O", "O", "O", "O", "O", "O", "O", "O", "O", "O", "O", "O", "Hf", "Hf", "Hf", "Hf", "Hf", "Hf", "Hf", "Hf", "Hf", "Hf", "Hf", "Hf", "Hf", "Pb", "Pb", "Pb", "Pb", "Pb", "Pb", "Pb", "Pb", "Pb", "Pb", "Pb", "Pb", "Pb"], "cell": [[5.814, 0.0, 0.0], [0.0, 5.814, 0.0], [0.0, -0.00201, 50.167829]], "positions": [[1.278008, 1.626984, 50.165465], [1.278008, 1.628263, 8.533033], [1.278008, 1.627532, 17.06843], [4.185008, 1.277275, 8.537761], [4.185008, 1.276544, 17.073158], [1.628992, 4.533984, 50.165465], [1.628992, 4.535263, 8.533033], [1.628992, 4.534532, 17.06843], [4.535992, 4.184275, 8.537761], [4.535992, 4.183544, 17.073158], [0.003166, 5.813817, 2.133849], [0.003166, 5.813086, 10.669246], [0.003166, 5.812355, 19.204643], [2.903834, 2.906817, 2.133849], [2.903834, 2.906086, 10.669246], [2.903834, 2.905355, 19.204643], [1.628992, 1.27764, 4.270062], [1.628992, 1.276909, 12.805459], [1.628992, 1.276178, 21.340856], [4.535992, 1.628628, 4.265334], [4.535992, 1.627897, 12.800731], [4.535992, 1.627166, 21.336128], [1.278008, 4.18464, 4.270062], [1.278008, 4.183909, 12.805459], [1.278008, 4.183178, 21.340856], [4.185008, 4.535628, 4.265334], [4.185008, 4.534897, 12.800731], [4.185008, 4.534166, 21.336128], [5.810834, 5.813451, 6.401547], [5.810834, 5.81272, 14.936944], [2.910166, 2.906451, 6.401547], [2.910166, 2.90572, 14.936944], [2.910166, 2.904989, 23.472341], [0.0, 0.0, 0.0], [0.0, 5.813269, 8.535397], [0.0, 5.812538, 17.070794], [2.907, 2.906269, 8.535397], [2.907, 2.905538, 17.070794], [0.0, 5.813634, 4.267698], [0.0, 5.812903, 12.803095], [0.0, 5.812172, 21.338492], [2.907, 2.906634, 4.267698], [2.907, 2.905903, 12.803095], [2.907, 2.905172, 21.338492], [2.907005, 5.813817, 2.133849], [2.907005, 5.813086, 10.669246], [2.907005, 5.812355, 19.204643], [5.813995, 2.906817, 2.133849], [5.813995, 2.906086, 10.669246], [5.813995, 2.905355, 19.204643], [2.906995, 5.813451, 6.401547], [2.906995, 5.81272, 14.936944], [5e-06, 2.906451, 6.401547], [5e-06, 2.90572, 14.936944], [5e-06, 2.904989, 23.472341], [1.283316, 1.620313, 25.239459], [1.283316, 1.620313, 33.453455], [1.283316, 1.620313, 41.667451], [4.190316, 1.282667, 25.812222], [4.190316, 1.282667, 34.026218], [4.190316, 1.282667, 42.240214], [4.190316, 1.284677, 0.286381], [1.623684, 4.527313, 25.239459], [1.623684, 4.527313, 33.453455], [1.623684, 4.527313, 41.667451], [4.530684, 4.189667, 25.812222], [4.530684, 4.189667, 34.026218], [4.530684, 4.189667, 42.240214], [4.530684, 4.191677, 0.286381], [0.377226, 0.03361, 27.57934], [0.377226, 0.03361, 35.793336], [0.377226, 0.03361, 44.007332], [2.529774, 2.94061, 27.57934], [2.529774, 2.94061, 35.793336], [2.529774, 2.94061, 44.007332], [1.283316, 1.620313, 29.91922], [1.283316, 1.620313, 38.133216], [1.283316, 1.620313, 46.347212], [4.190316, 1.282667, 29.346457], [4.190316, 1.282667, 37.560453], [4.190316, 1.282667, 45.774449], [1.623684, 4.527313, 29.91922], [1.623684, 4.527313, 38.133216], [1.623684, 4.527313, 46.347212], [4.530684, 4.189667, 29.346457], [4.530684, 4.189667, 37.560453], [4.530684, 4.189667, 45.774449], [5.436774, 5.77637, 23.472342], [5.436774, 5.77637, 31.686338], [5.436774, 5.77637, 39.900334], [5.436774, 5.77637, 48.11433], [3.284226, 2.86937, 31.686338], [3.284226, 2.86937, 39.900334], [3.284226, 2.86937, 48.11433], [0.0, 5.81199, 25.525841], [0.0, 5.81199, 33.739837], [0.0, 5.81199, 41.953833], [2.907, 2.90499, 25.525841], [2.907, 2.90499, 33.739837], [2.907, 2.90499, 41.953833], [2.907, 2.907, 0.0], [0.0, 5.81199, 29.632839], [0.0, 5.81199, 37.846835], [0.0, 5.81199, 46.060831], [2.907, 2.90499, 29.632839], [2.907, 2.90499, 37.846835], [2.907, 2.90499, 46.060831], [2.946276, 5.750966, 27.57934], [2.946276, 5.750966, 35.793336], [2.946276, 5.750966, 44.007332], [5.774724, 2.843966, 27.57934], [5.774724, 2.843966, 35.793336], [5.774724, 2.843966, 44.007332], [2.867724, 0.059014, 23.472342], [2.867724, 0.059014, 31.686338], [2.867724, 0.059014, 39.900334], [2.867724, 0.059014, 48.11433], [0.039276, 2.966014, 31.686338], [0.039276, 2.966014, 39.900334], [0.039276, 2.966014, 48.11433]]}, "structure_after_relaxing_A": {"symbols": ["O", "O", "O", "O", "O", "O", "O", "O", "O", "O", "O", "O", "O", "O", "O", "O", "O", "O", "O", "O", "O", "O", "O", "O", "O", "O", "O", "O", "O", "O", "O", "O", "O", "Zr", "Zr", "Zr", "Zr", "Zr", "Zr", "Zr", "Zr", "Zr", "Zr", "Zr", "Ba", "Ba", "Ba", "Ba", "Ba", "Ba", "Ba", "Ba", "Ba", "Ba", "Ba", "O", "O", "O", "O", "O", "O", "O", "O", "O", "O", "O", "O", "O", "O", "O", "O", "O", "O", "O", "O", "O", "O", "O", "O", "O", "O", "O", "O", "O", "O", "O", "O", "O", "O", "O", "O", "O", "O", "O", "Hf", "Hf", "Hf", "Hf", "Hf", "Hf", "Hf", "Hf", "Hf", "Hf", "Hf", "Hf", "Hf", "Pb", "Pb", "Pb", "Pb", "Pb", "Pb", "Pb", "Pb", "Pb", "Pb", "Pb", "Pb", "Pb"], "cell": [[5.814, 0.0, 0.0], [0.0, 5.814, 0.0], [0.0, -0.00201, 50.167829]], "positions": [[1.310952, 1.632531, 50.146867], [1.278008, 1.628263, 8.533033], [1.283043, 1.626591, 17.04052], [4.185008, 1.277275, 8.537761], [4.197095, 1.291668, 17.082788], [1.668154, 4.566249, 50.112096], [1.628992, 4.535263, 8.533033], [1.626348, 4.53425, 17.042025], [4.535992, 4.184275, 8.537761], [4.525116, 4.198303, 17.080723], [0.079397, 5.812997, 2.156909], [0.003166, 5.813086, 10.669246], [0.056171, 5.80749, 19.19114], [2.833896, 2.934821, 2.144216], [2.903834, 2.906086, 10.669246], [2.847086, 2.900023, 19.190805], [1.622436, 1.289171, 4.310537], [1.628992, 1.276909, 12.805459], [1.633713, 1.26782, 21.403699], [4.519275, 1.613212, 4.248033], [4.535992, 1.627897, 12.800731], [4.530982, 1.617037, 21.193781], [1.290166, 4.196624, 4.321586], [1.278008, 4.183909, 12.805459], [1.264635, 4.164738, 21.35129], [4.203747, 4.520011, 4.257808], [4.185008, 4.534897, 12.800731], [4.195879, 4.517553, 21.255747], [5.797159, 5.819988, 6.410277], [5.810834, 5.81272, 14.936944], [2.926396, 2.907438, 6.408036], [2.910166, 2.90572, 14.936944], [3.072799, 2.712846, 23.432237], [-0.018933, 0.03841, 0.037944], [0.0, 5.813269, 8.535397], [0.006127, 5.815846, 17.062657], [2.907, 2.906269, 8.535397], [2.902749, 2.909496, 17.060106], [0.006753, 5.815249, 4.281747], [0.0, 5.812903, 12.803095], [0.003671, 5.818131, 21.313808], [2.902542, 2.909452, 4.280523], [2.907, 2.905903, 12.803095], [2.918251, 2.92837, 21.30533], [2.90934, 5.812766, 2.153669], [2.907005, 5.813086, 10.669246], [2.91485, 5.827905, 19.19916], [5.812449, 2.910399, 2.163122], [5.813995, 2.906086, 10.669246], [5.813558, 2.915145, 19.175553], [2.909259, 5.811514, 6.406477], [2.906995, 5.81272, 14.936944], [-0.001888, 2.904378, 6.407655], [5e-06, 2.90572, 14.936944], [0.015917, 2.9282, 23.409034], [1.338859, 1.539123, 25.369303], [1.283316, 1.620313, 33.453455], [1.306202, 1.60838, 41.69336], [4.166943, 1.22889, 25.651255], [4.190316, 1.282667, 34.026218], [4.214567, 1.30265, 42.213186], [4.215464, 1.328785, 0.146676], [1.56146, 4.445328, 25.28069], [1.623684, 4.527313, 33.453455], [1.644063, 4.539754, 41.674081], [4.552488, 4.131058, 25.650797], [4.530684, 4.189667, 34.026218], [4.553574, 4.178708, 42.194928], [4.557831, 4.185335, 0.168771], [0.217573, -0.176887, 27.5791], [0.377226, 0.03361, 35.793336], [0.357068, -0.13168, 44.003237], [2.682862, 2.761551, 27.579054], [2.529774, 2.94061, 35.793336], [2.624986, 3.073792, 44.011735], [1.324206, 1.562994, 29.890793], [1.283316, 1.620313, 38.133216], [1.278071, 1.636821, 46.252705], [4.159669, 1.235878, 29.414247], [4.190316, 1.282667, 37.560453], [4.185004, 1.27066, 45.898931], [1.575962, 4.469314, 29.903392], [1.623684, 4.527313, 38.133216], [1.725126, 4.609826, 46.244682], [4.560548, 4.136448, 29.434492], [4.530684, 4.189667, 37.560453], [4.614369, 4.125569, 45.8637], [5.549052, 5.844177, 23.429215], [5.434271, 5.712244, 31.691154], [5.436774, 5.77637, 39.900334], [5.636038, 5.612027, 48.109863], [3.282589, 2.799732, 31.691591], [3.284226, 2.86937, 39.900334], [3.198123, 3.099133, 48.126809], [0.030445, 5.825556, 25.503497], [0.0, 5.81199, 33.739837], [-0.020797, 5.836619, 41.940693], [2.886976, 2.950579, 25.512238], [2.907, 2.90499, 33.739837], [2.91609, 2.889612, 41.937886], [2.905999, 2.905767, 0.046209], [-0.009199, 5.852883, 29.651296], [0.0, 5.81199, 37.846835], [-0.007106, 5.855994, 46.050782], [2.907411, 2.947949, 29.655245], [2.907, 2.90499, 37.846835], [2.874572, 2.861513, 46.060281], [2.944312, 6.08714, 27.543967], [2.946276, 5.750966, 35.793336], [2.817009, 5.616331, 44.033346], [5.762886, 3.159927, 27.572407], [5.774724, 2.843966, 35.793336], [5.729484, 3.00482, 44.005489], [3.016595, 0.228624, 23.438643], [2.87443, 0.163309, 31.678535], [2.867724, 0.059014, 39.900334], [2.800129, -0.153218, 48.133799], [0.024833, 3.073631, 31.677657], [0.039276, 2.966014, 39.900334], [-0.172292, 3.126376, 48.146506]]}}, "run_times": ["r²SCAN relaxation of a strained layer in the DFT code, 4 runs (20 atoms): 25 to 100 s each on 16 vCPUs (AMD EPYC).", "r²SCAN bands and permittivity of a strained layer in the DFT code, 2 runs (20 atoms): 103 to 128 s each on 16 vCPUs (AMD EPYC, Intel Xeon).", "r²SCAN, HSE06, dielectric-dependent hybrid and spin–orbit levels of a strained layer in the DFT code, 2 runs (20 atoms): 195 to 226 s each on 16 vCPUs (AMD EPYC).", "r²SCAN relaxation of the superlattice (120 atoms): 529 s on 16 vCPUs (AMD EPYC)."]}